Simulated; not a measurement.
{"formula": "SnSe2", "space_group": "Fd-3m", "property": "Seebeck coefficient against doping and temperature", "of": {"carriers": "electrons"}, "method": {"name": "Boltzmann equation at a constant relaxation time, on HSE06's bands with spin–orbit coupling, as our own script fitted them to its levels and r²SCAN's", "program": "The DFT code and BoltzTraP2 26.3.1", "known_error": "In our tests on 16 doped crystals with gaps under 1 eV in r²SCAN, it missed 66 measured coefficients by 20 μV/K in the median, and nine in ten by under 70."}, "notes": ["BoltzTraP2 interpolated the bands from 193 k-points that symmetry leaves distinct, and misses further points near the edges by about 3 meV.", "Each mass is that of one parabolic band with as many electrons and the same conductivity or Seebeck coefficient. Those are of the electrons alone, and count the undoped crystal's own among them.", "While one sign of carrier conducts, the coefficient depends on how the relaxation time changes with energy, and not on its length. The second set of values has scattering in proportion to the density of states, which in doped crystals missed measurements by more, nearly always falling short, and sometimes had the wrong sign.", "The highest power factor is sought among the dopings of 10¹⁷ to 10²¹ per cm³ that give the coefficient the carriers' own sign, and leave the Fermi level within 0.5 eV of the gap.", "Doping only moves the Fermi level in the static crystal's bands, which is crude at 10²¹ per cm³. Phonon drag and polarons are left out, and whether the crystal can be so doped or so heated isn't calculated."], "caution": "Some of these results are doubtful; see the notes after them.", "structure": {"origin_choice": 2, "cell": {"a": 10.843}, "sites": [["Sn", "16c", 0, 0, 0], ["Se", "32e", 0.2501, 0.2501, 0.2501]], "relaxed_in": "r²SCAN+rVV10", "starting_structure": "a guess, made by putting other elements into another crystal's structure, and relaxing or resizing it with learned potentials"}, "values": {"net_doping_per_cm3": [1e+18, 1e+19, 1e+20, 1e+21], "seebeck_coefficient_microvolt_per_K": {"300 K": [-447, -257, -99, -23], "600 K": [-545, -349, -166, -46], "900 K": [-405, -397, -212, -68]}, "seebeck_coefficient_with_scattering_by_density_of_states_microvolt_per_K": {"300 K": [-352, -181, -67, -10], "600 K": [-478, -286, -121, -21], "900 K": [-492, -343, -162, -32]}, "conductivity_over_relaxation_time_1e18_per_ohm_m_s": {"300 K": [0.08, 0.79, 7.9, 68], "600 K": [0.079, 0.78, 7.8, 67], "900 K": [0.13, 0.77, 7.6, 66]}, "undoped_seebeck_coefficient_microvolt_per_K": {"600 K": -298, "900 K": -243}, "undoped_seebeck_coefficient_with_scattering_by_density_of_states_microvolt_per_K": {"600 K": -761, "900 K": -520}, "undoped_conductivity_over_relaxation_time_1e18_per_ohm_m_s": {"600 K": 0.0028, "900 K": 0.097}, "undoped_carriers_of_each_sign_per_cm3": {"600 K": 2.5e+16, "900 K": 9.4e+17}, "fermi_level_above_the_conduction_band_bottom_eV": {"300 K": [-0.06, 0.01, 0.12, 0.46], "600 K": [-0.18, -0.06, 0.09, 0.46], "900 K": [-0.29, -0.15, 0.06, 0.45]}, "conductivity_mass_in_electron_masses": {"300 K": [0.35, 0.35, 0.36, 0.41], "600 K": [0.36, 0.36, 0.36, 0.42], "900 K": [0.37, 0.37, 0.37, 0.43]}, "seebeck_mass_in_electron_masses": {"300 K": [0.7, 0.72, 0.76, 0.76], "600 K": [0.75, 0.75, 0.76, 0.77], "900 K": [0.76, 0.76, 0.76, 0.77]}, "highest_power_factor_over_relaxation_time_1e10_W_per_m_K2_s": {"300 K": 7.9, "600 K": 22, "900 K": 39}, "doping_at_that_power_factor_per_cm3": {"300 K": 7e+19, "600 K": 2e+20, "900 K": 3e+20}, "seebeck_coefficient_at_that_power_factor_microvolt_per_K": {"300 K": -124, "600 K": -136, "900 K": -139}, "gap_of_these_bands_eV": 0.92}, "ground_state": {"method": "r²SCAN+rVV10", "program": "dft", "energy_above_hull_meV_per_atom": 6, "magnetic_order": "none"}, "notes_on_the_results": {"notes": ["The bands are r²SCAN's, corrected by a fit to HSE06's own levels at 45 k-points. Near the edges the fit misses a point that is left out of it by about 8 meV, on average.", "The bands have a gap of 0.92 eV, against a gap of 0.57 eV in r²SCAN with spin–orbit coupling.", "Within 0.3 eV of their bottom, the conduction bands have minima at Γ (one valley) and at Γ (one valley, shared by 2 bands, 0.03 eV higher).", "The undoped crystal's own electrons and holes change the coefficient by 10 μV/K or more up to 10¹⁸ per cm³ at 900 K, and the second set's often at heavier doping and lower temperature too. Those values hang on the gap, and on giving electrons and holes the same relaxation time.", "The undoped values hang on the gap, and the coefficient above all on the assumption that electrons and holes have the same relaxation time. At 600 K they hold only for a perfect crystal, since a real one's defects can outnumber so few carriers. At 600 K the coefficient can be tens of μV/K off, since the sums count no state over 18 kT from the Fermi level. At 300 K the gap is too wide for the sums to give them.", "The remaining notes are on the crystal's structure and ground state.", "The crystal lies 6 meV per atom above another structure of this formula, a measured one (COD 1548807) in space group P-3m1.", "At its size, the gap in r²SCAN+rVV10 is typically 20 to 40% too narrow, by our tests, and can be under half the real one."]}, "run_times": {"this_property": ["r²SCAN single point, 2 runs (12 atoms): 7 s (3×3×3 k-mesh) and 8 s (5×5×5 k-mesh) on 4 vCPUs (AMD EPYC).", "r²SCAN single point with band energies, 2 runs (12 atoms, 4×4×4 k-mesh): 14 s (bands at 9 k-points) and 21 s (bands at 33 k-points) on 4 vCPUs (AMD EPYC).", "r²SCAN+SOC single point with band energies, 6 runs (12 atoms, 4×4×4 k-mesh): from 12 s (bands at 10 k-points) to 60 s (bands at 69 k-points) on 16 vCPUs, summing to 3.0 min.", "Gaussian-process model of a hybrid's correction to the bands, 4 runs: 2 s each on 4 vCPUs (AMD EPYC), summing to 8 s.", "HSE06+SOC single point with band energies, 6 runs (12 atoms, 16 k-points, light settings): from 74 s to 2.3 min (both of those: bands at 6 k-points) on 32 vCPUs (Intel Xeon), summing to 9.8 min.", "BoltzTraP2, band interpolation and Boltzmann transport (12 atoms, 15 bands, 193 irreducible k-points): 8 s on 4 vCPUs (AMD EPYC).", "BoltzTraP2, band interpolation and search for valleys (12 atoms, 15 bands, 193 irreducible k-points): 4 s on 4 vCPUs (AMD EPYC).", "Together these used 6.1 vCPU-hours."]}}